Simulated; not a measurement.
{"formula": "Li5AlS4", "space_group": "P2_1/m", "property": "spin–orbit splittings at the band edges", "method": {"name": "r²SCAN with spin–orbit coupling", "program": "dft", "known_error": "In our tests on 11 semiconductors with no atom heavier than tellurium, r²SCAN's split-off energies were typically 5% under the measured ones (in Carrier and Wei, arXiv:cond-mat/0403409), while its gaps are usually too narrow, and its spin splittings have had only one test against measurement (Sakano et al., arXiv:1205.3005)."}, "notes": ["The bands, and so the gap, were made self-consistent with spin–orbit coupling, with no atom moved.", "The crystal has an inversion, which with time reversal keeps every level twofold, so no band's spins are split.", "Coordinates of k are in the reciprocal axes of the conventional cell.", "The remaining notes are on the crystal's structure and ground state.", "The gap in r²SCAN is typically 20 to 30% too narrow, by our tests."], "caution": "The crystal's structure or ground state is in some doubt; see the notes after the results.", "structure": {"cell": {"a": 6.227, "b": 7.785, "c": 6.867, "beta": 90.76}, "sites": [["Li", "2a", 0, 0, 0], ["Li", "2e", 0.0159, 0.25, 0.4642], ["Li", "2e", 0.3446, 0.25, 0.8347], ["Li", "4f", 0.354, 0.5154, 0.3343], ["Al", "2e", 0.6322, 0.25, 0.1739], ["S", "2e", 0.2687, 0.25, 0.175], ["S", "2e", 0.7522, 0.25, 0.8676], ["S", "4f", 0.243, 0.5147, 0.6697]], "relaxed_in": "r²SCAN", "starting_structure": "a calculated one from the Open Quantum Materials Database"}, "values": {"r²SCAN_gap_without_the_coupling_eV": 4.2, "r²SCAN_gap_with_the_coupling_eV": 4.2, "valence_top_at": "Γ", "conduction_bottom_at": "zone-boundary point k = (0, 0, 0.5)", "valence_spin_splitting_meV": 0, "valence_spin_splitting_coefficient_α_eV_Å": 0, "conduction_spin_splitting_meV": 0, "conduction_spin_splitting_coefficient_α_eV_Å": 0}, "ground_state": {"method": "r²SCAN", "program": "dft", "energy_above_hull_meV_per_atom": 10, "magnetic_order": "none"}, "notes_on_the_results": {"notes": ["Without the coupling, neither edge is a threefold level that lies clear of the other bands, so no split-off energy is given.", "The remaining notes are on the crystal's structure and ground state.", "The crystal lies 10 meV per atom above another structure of this formula, one built by analogy with a form of Li₅AlO₄, in space group Pmmn."]}, "run_times": {"this_property": ["r²SCAN+SOC single point with band energies (20 atoms, 36 k-points, with a search for the band edges over many further k-points): 13 s on 16 vCPUs (AMD EPYC)."]}}